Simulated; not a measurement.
{"formula": "Y2Ti2O5Se2", "space_group": "I4/mmm", "property": "Seebeck coefficient against doping and temperature", "of": {"carriers": "holes"}, "method": {"name": "Boltzmann equation at a constant relaxation time, on HSE06's bands with spin–orbit coupling, as our own script fitted them to its levels and r²SCAN's", "program": "The DFT code and BoltzTraP2 26.3.1", "known_error": "In our tests on 16 doped crystals with gaps under 1 eV in r²SCAN, it missed 66 measured coefficients by 20 μV/K in the median, and nine in ten by under 70. Our checks add no k-points between the lines that a note describes, so a value can occasionally be off by several times what they show, above all where many bands cross near an edge, as in a supercell."}, "notes": ["Each mass is that of one parabolic band with as many holes and the same conductivity or Seebeck coefficient. Those are of the holes alone, and count the undoped crystal's own among them.", "While one sign of carrier conducts, the coefficient depends on how the relaxation time changes with energy, and not on its length. The second set of values has scattering in proportion to the density of states, which in doped crystals missed measurements by more, nearly always falling short, and sometimes had the wrong sign.", "Doping only moves the Fermi level in the static crystal's bands, which is crude at 10²¹ per cm³. Phonon drag and polarons are left out, and whether the crystal can be so doped or so heated isn't calculated."], "caution": "Some of these results are doubtful; see the notes after them.", "values": {"net_doping_per_cm3": [1e+18, 1e+19, 1e+20, 1e+21], "seebeck_coefficient_microvolt_per_K": {"300 K": [471, 273, 85, 56], "600 K": [547, 349, 164, 98], "900 K": [585, 428, 243, 134]}, "seebeck_coefficient_with_scattering_by_density_of_states_microvolt_per_K": {"300 K": [458, 259, 62, -26], "600 K": [509, 310, 111, -7], "900 K": [535, 358, 162, 32]}, "seebeck_coefficient_by_axis_microvolt_per_K": {"a": {"300 K": [471, 272, 84, 52], "600 K": [544, 347, 160, 96], "900 K": [580, 424, 238, 134]}, "c": {"300 K": [null, null, null, 84], "600 K": [null, null, 421, 115], "900 K": [790, 592, 382, 135]}}, "conductivity_over_relaxation_time_1e18_per_ohm_m_s": {"300 K": [0.045, 0.45, 3.9, 12], "600 K": [0.034, 0.34, 2.9, 13], "900 K": [0.026, 0.24, 2.2, 14]}, "conductivity_over_relaxation_time_by_axis_1e18_per_ohm_m_s": {"a": {"300 K": [0.068, 0.67, 5.9, 16], "600 K": [0.051, 0.51, 4.3, 18], "900 K": [0.038, 0.36, 3.2, 19]}, "c": {"300 K": [null, null, null, 4.5], "600 K": [null, null, 0.13, 3.5], "900 K": [0.0019, 0.019, 0.21, 3.0]}}, "undoped_seebeck_coefficient_microvolt_per_K": {"600 K": 12, "900 K": -98}, "undoped_seebeck_coefficient_with_scattering_by_density_of_states_microvolt_per_K": {"600 K": 414, "900 K": 123}, "undoped_seebeck_coefficient_by_axis_microvolt_per_K": {"a": {"600 K": 6, "900 K": -110}, "c": {"600 K": null, "900 K": 956}}, "undoped_conductivity_over_relaxation_time_1e18_per_ohm_m_s": {"600 K": 0.00013, "900 K": 0.008}, "undoped_conductivity_over_relaxation_time_by_axis_1e18_per_ohm_m_s": {"a": {"600 K": 0.0002, "900 K": 0.012}, "c": {"600 K": null, "900 K": 0.00027}}, "undoped_carriers_of_each_sign_per_cm3": {"600 K": 2000000000000000.0, "900 K": 1.5e+17}, "fermi_level_below_the_valence_band_top_eV": {"300 K": [-0.09, -0.03, 0.07, 0.26], "600 K": [-0.23, -0.11, 0.03, 0.24], "900 K": [-0.4, -0.22, -0.03, 0.22]}, "conductivity_mass_in_electron_masses": {"300 K": [0.62, 0.63, 0.72, 2.3], "600 K": [0.82, 0.83, 0.96, 2.1], "900 K": [1.1, 1.2, 1.3, 2.0]}, "seebeck_mass_in_electron_masses": {"300 K": [0.84, 0.82, 0.64, 1.9], "600 K": [0.76, 0.75, 0.75, 1.8], "900 K": [0.93, 0.93, 0.99, 1.7]}, "highest_power_factor_over_relaxation_time_1e10_W_per_m_K2_s": {"300 K": 4.2, "600 K": 13, "900 K": 25}, "doping_at_that_power_factor_per_cm3": {"300 K": 3e+19, "600 K": 1e+21, "900 K": 1e+21}, "seebeck_coefficient_at_that_power_factor_microvolt_per_K": {"300 K": 175, "600 K": 98, "900 K": 134}, "with_a_coefficient_of_at_least_100_microvolt_per_K": {"highest_power_factor_over_relaxation_time_1e10_W_per_m_K2_s": {"600 K": 7.9}, "doping_at_that_power_factor_per_cm3": {"600 K": 9e+19}, "seebeck_coefficient_at_that_power_factor_microvolt_per_K": {"600 K": 169}}, "gap_of_these_bands_eV": 1.13}, "structure": {"cell": {"a": 3.797, "c": 24.133}, "sites": [["Y", "4e", 0, 0, 0.3439], ["Ti", "4e", 0, 0, 0.0745], ["O", "2a", 0, 0, 0], ["O", "8g", 0, 0.5, 0.0936], ["Se", "4e", 0, 0, 0.201]], "relaxed_in": "r²SCAN", "starting_structure": "a calculated one from the Alexandria database"}, "ground_state": {"method": "r²SCAN", "program": "dft", "energy_above_hull_meV_per_atom": 0, "magnetic_order": "none"}, "notes_on_the_results": {"notes": ["The bands are r²SCAN's, corrected by a fit to HSE06's own levels at 37 k-points. Near the edges the fit misses a point that is left out of it by about 1 meV, on average.", "The bands have a gap of 1.13 eV, against a gap of 0.42 eV in r²SCAN with spin–orbit coupling.", "The sums count the calculated bands' states within 1.2 eV of the band edges, with BoltzTraP2's limit on the Fermi function's argument (fd._FD_XMAX) set to 60. For the second set, our script finds the mean squared velocity at each energy in bins of 0.005 meV, on up to eight randomly shifted k-meshes.", "BoltzTraP2 interpolated the bands from 260 k-points that symmetry leaves distinct, and misses further points near the edges by about 1 meV. The crystal's lattice planes lie up to 12.1 Å apart, so each k-point near a band edge was put on a line of 16 across the zone, at right angles to those planes. As a check, the sums were repeated with lines of half as many, and with a Fourier series that is smoother from one line to the next, each time with other random shifts. That changes the given tables of Seebeck coefficients and conductivities by 5% or less, with a coefficient's size taken as at least 86 μV/K and at most 500. Any that it changes by over 5%, or doesn't give, is null, as is an axis's coefficient wherever its conductivity is. So is any mass or power factor that rests on one, or itself changes by over 10%, or whose best doping isn't settled. The values along an axis are null wherever it conducts under 2% as well as the best, since the fit's errors of a few meV can exceed the bands' own dispersion along it.", "The undoped crystal's own electrons and holes change the coefficient by 10 μV/K or more up to 10¹⁸ per cm³ at 900 K, and the second set's often at heavier doping and lower temperature too. Those values hang on the gap, and on giving electrons and holes the same relaxation time.", "The undoped values hang on the gap, and the coefficient above all on the assumption that electrons and holes have the same relaxation time. At 900 K the two sets disagree even in its sign, so the bands alone don't settle it. At 600 K they hold only for a perfect crystal, since a real one's defects can outnumber so few carriers. At 300 K so few carriers cross the gap that they aren't given.", "The values without an axis are for grains of all orientations side by side. It can conduct under 5% as well along c as it does at best, so the coefficient there is of little use, and a few carriers of the other sign can set it.", "The highest power factor is sought among the dopings of 10¹⁷ to 10²¹ per cm³ that give the coefficient the carriers' own sign, and leave the Fermi level within 0.5 eV of the gap. At 600 and 900 K it is still rising at one of those limits. At 600 K its coefficient is under 100 μV/K in size, so the carriers' own conduction of heat would leave a poor thermoelectric.", "The remaining notes are on the crystal's structure and ground state.", "At its size, the gap in r²SCAN is typically 20 to 40% too narrow, by our tests, and can be under half the real one."]}, "run_times": {"this_property": ["r²SCAN+SOC single point with band energies, 5 runs (11 atoms, 128 k-points): from 10 s (bands at 6 k-points) to 15 s (bands at 24 k-points) on 16 vCPUs (AMD EPYC), summing to 63 s.", "Gaussian-process model of a hybrid's correction to the bands, 3 runs: 1 to 2 s each on 4 vCPUs (AMD EPYC), summing to 4 s.", "HSE06+SOC single point with band energies, 2 runs (11 atoms, 25 k-points, light settings): 50 s (bands at 13 k-points) and 59 s (bands at 18 k-points) on 16 vCPUs (AMD EPYC).", "r²SCAN+SOC single point with band energies, 2 runs (11 atoms, 128 k-points, bands at 90 k-points): 15 to 16 s each on 16 vCPUs (Intel Xeon).", "BoltzTraP2, band interpolation and Boltzmann transport, 3 runs (11 atoms, 8 bands): from 10 s (144 irreducible k-points) to 14 s (260 irreducible k-points) on 4 vCPUs (AMD EPYC), summing to 34 s.", "Together these used 57 vCPU-minutes."]}}